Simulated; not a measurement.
{"formula": "La2In5Sn", "space_group": "Pbam", "property": "Mössbauer parameters", "of": {"nucleus": "119Sn"}, "method": {"name": "r²SCAN", "program": "dft", "known_error": "In our tests its isomer shifts missed 27 measured ones by 0.12 mm/s on average, and its splittings were typically a quarter off, and too large for tin(II)."}, "notes": ["The parameters are for atoms at rest. Velocities are for the γ ray of 23.87 keV. The splitting has the sign of eQVzz, for the excited level's tabulated quadrupole moment Q of −132 mb (Stone, IAEA, INDC(NDS)-0833, 2021).", "The isomer shift is against CaSnO₃ or SnO₂, from the density at the nucleus by a straight line that is fitted to the measured shifts of 27 sites. How well it ranks similar crystals hasn't been tested.", "Spin–orbit coupling is left out, which can move the gradients at and beside In and Sn. In our tests it moved some heavy elements' by next to nothing, and Bi's in Bi₂Se₃ by over half."], "values": {"sites": {"Sn": {"isomer_shift_mm_per_s": 2.32, "quadrupole_splitting_mm_per_s": -1.81, "Vzz_1e21_V_per_m2": 21.8, "asymmetry": 0.12, "Vzz_axis": "at 90° to its shortest bond (to La)"}}}, "structure": {"cell": {"a": 6.79, "b": 13.538, "c": 4.736}, "sites": [["La", "4g", 0.2398, 0.378, 0], ["In", "2b", 0, 0, 0.5], ["In", "4g", 0.2385, 0.1285, 0], ["In", "4h", 0.0093, 0.7508, 0.5], ["Sn", "2d", 0, 0.5, 0.5]], "relaxed_in": "r²SCAN", "starting_structure": "a calculated one from the Alexandria database"}, "ground_state": {"method": "r²SCAN", "program": "dft", "energy_above_hull_meV_per_atom": 1, "magnetic_order": "none"}, "notes_on_the_results": {"notes": ["By Löwdin's projections, Sn's valence shell holds 1.41 s and 2.51 p electrons, of which the p orbital along the axis of Vzz holds 0.70 electrons, and the two across it 0.91 each on average. These counts move charge from anions to cations, so they compare only between sites with like neighbours, and to about 0.03 electron. In our tests such counts followed large changes of a gradient, but not always those of about 10%. In a few test crystals an s electron was worth about +3.6 mm/s of shift, and a p electron −0.4."]}, "run_times": {"this_property": ["r²SCAN single point with electric field gradients, 2 runs (16 atoms): 19 s (216 k-points) and 28 s (420 k-points) on 16 vCPUs (AMD EPYC).", "r²SCAN single point (16 atoms, 216 k-points): 26 s on 16 vCPUs (AMD EPYC).", "Together these used 19 vCPU-minutes."]}}